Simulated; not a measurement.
{"formula": "NaCeTeS", "space_group": "R3m", "property": "magnetic ground state among collinear orders", "method": {"name": "r²SCAN+rVV10", "program": "dft", "known_error": "On compounds of Ce, Yb and the actinides in our tests, it told rightly whether a magnet has a net moment or is an antiferromagnet in 29 of 41, and gave moments to 30 of 43 that have no magnetic order. Its competing phases and elements may have used any of our builds. Put on one zero, their energies agreed within 0.13 meV per atom in nine of ten, but about one magnetic run in fifty ended in another state."}, "notes": ["The moments are spins alone, and a site's is that within a sphere whose radius is about 0.4 of its atom's shortest bond.", "The values with spin–orbit coupling rest on a further run, with no atom moved and the spins started along c. All the others leave it out. A small change in Ce's spin doesn't show that the coupling matters little.", "r²SCAN leaves the 4f electron of trivalent Ce at the Fermi level, which can make an insulator a metal. A partly filled 4f shell has several states in r²SCAN, and a calculation can end in one that is up to 0.1 eV per atom above the lowest.", "The nearest spins form triangles, whose three spins can't all be opposed. So a non-collinear order, which this search leaves out, may be lower.", "The moment on Ce is the spin alone, without the orbital moment, which opposes the spin and is usually larger."], "caution": "Some of these results are doubtful; see the notes after them.", "structure": {"cell": {"a": 4.353, "c": 20.991}, "sites": [["Na", "3a", 0, 0, 0], ["Ce", "3a", 0, 0, 0.4835], ["Te", "3a", 0, 0, 0.2427], ["S", "3a", 0, 0, 0.75]], "relaxed_in": "r²SCAN+rVV10", "starting_structure": "a calculated one from the Open Quantum Materials Database"}, "values": {"magnetic_order": "antiferromagnetic", "kind_of_order_is_decided_in_this_method": false, "net_moment_μB_per_formula_unit": 0.0, "site_moments_μB": {"Ce": [1.01, -1.01]}, "with_spin_orbit": {"sizes_of_spin_moments_μB": {"Ce": 1.0}}, "without_it_on_the_same_k_points": {"sizes_of_spin_moments_μB": {"Ce": 1.01}}, "list_of_orders": [{"order": "the ground state's order (spins opposed in 2/3 of the Ce–Ce pairs at 4.35 Å and 1/3 at 7.43 Å)", "energy_meV_per_magnetic_atom": -0.4}, {"order": "spins opposed in 2/3 of the Ce–Ce pairs at 4.35 Å and 2/3 at 7.43 Å", "energy_meV_per_magnetic_atom": -0.3}, {"order": "parallel spins", "energy_meV_per_magnetic_atom": 0}, {"order": "spins opposed in none of the Ce–Ce pairs at 4.35 Å and all at 7.43 Å", "energy_meV_per_magnetic_atom": 0.0}]}, "ground_state": {"method": "r²SCAN+rVV10", "program": "dft", "energy_above_hull_meV_per_atom": 29}, "notes_on_the_results": {"notes": ["By their coarse meshes of k-points, the list's energies can be several meV off.", "The lowest orders that were compared lie within 1 meV per magnetic atom of each other, so in this method the crystal would order only below about 10 K, if at all, unless other pairs of spins couple more strongly.", "The magnetic order is undecided, since the lowest states are too close to rank with confidence. One of them has a net moment of 1.0 μB per formula unit, and the values are for another. Spins are opposed in 2/3 of the Ce–Ce pairs at 4.35 Å. The spins form alternating (101) layers, 3.7 Å apart.", "This is the lowest state found from five collinear starts. The list's distances and energies, per Ce, are from rougher runs with fewer k-points, on the structure relaxed from parallel spins. With the full k-points, and relaxed only where that promised a gain, this state lies 0.4 meV per Ce below parallel spins. Relaxing this order promised next to no gain, so its structure is the one to which the parallel start relaxed. The gap depends on the order: in r²SCAN+rVV10 and on the same k-points, another state, with a net moment of 1.0 μB per formula unit, has a gap that is 0.09 eV narrower. The list leaves out the state without moments, which lies at +625.", "Beside the open 4f shell of trivalent Ce, the gap in r²SCAN+rVV10 usually opens at the 4f levels, and one of this size was typically a third of HSE06's in our tests."]}}